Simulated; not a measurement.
{"formula": "TlPaTiO5", "space_group": "C2/c", "property": "refractive index and optical absorption", "method": {"name": "r²SCAN by independent particles, moved to HSE06's gap, without excitons, local fields, phonons or spin–orbit coupling", "program": "dft", "known_error": "In our tests on 54 crystals with direct gaps over 1.2 eV, it missed the refractive index measured below the gap by 3% on average, while Abbe numbers were about a quarter too high, and absorption near the edge was often only half the measured."}, "notes": ["If p, d or f levels of Tl and Pa form a band edge, spin–orbit coupling mixes them, which can brighten a weak or forbidden transition, though not one that parity forbids, and can shrink the spread between polarisations. r²SCAN misplaces the f levels of Pa, so the transitions from or to them are unreliable.", "The onsets share the error of HSE06's gap. In our three tests on gaps that end in an empty f level, HSE06 without spin–orbit coupling lay 0 to 1.1 eV above the measured optical gap.", "The remaining notes are on the crystal's structure and ground state.", "Few compounds of Pa have been made, so a missing competing phase is likelier than usual.", "Where empty 5f levels set the gap, that in r²SCAN can be far narrower than a hybrid functional's, and we haven't tested it against measurement.", "With spin–orbit coupling a gap in r²SCAN is usually too narrow, so it needn't be nearer the real one than the gap without."], "caution": "Some of these results are doubtful; see the notes after them.", "structure": {"cell": {"a": 7.589, "b": 9.993, "c": 8.116, "beta": 115.79}, "sites": [["Tl", "4e", 0, 0.3309, 0.25], ["Pa", "4a", 0, 0, 0], ["Ti", "4e", 0, 0.6883, 0.25], ["O", "4e", 0, 0.0636, 0.25], ["O", "8f", 0.0828, 0.2032, 0.6147], ["O", "8f", 0.1981, 0.4214, 0.8951]], "relaxed_in": "r²SCAN", "starting_structure": "a calculated one from the Alexandria database"}, "values": {"refractive_index_at_long_wavelengths": 2.04, "electronic_permittivity": 4.16, "refractive_index_at_589_nm": 2.09, "refractive_index_at_589_nm_by_polarisation": {"at 8° from a": 2.06, "nearly perpendicular to the ab plane": 2.09, "along b": 2.13}, "birefringence_at_long_wavelengths": 0.06, "birefringence_at_589_nm": 0.065, "abbe_number": 28, "onset_of_direct_absorption_at_1_per_μm_eV": 4.81, "onset_above_band_gap_eV": 0.37, "onset_of_direct_absorption_at_10_per_μm_eV": 5.3, "direct_absorption_at_589_nm_per_μm": 0, "efficiency_of_an_ideal_solar_cell_0.5_μm_thick_by_direct_absorption_percent": 0.0}, "ground_state": {"method": "r²SCAN", "program": "dft", "energy_above_hull_meV_per_atom": 37, "magnetic_order": "none"}, "notes_on_the_results": {"notes": ["Every transition is moved up by 1.21 eV, which makes the least direct gap 4.43 eV, as in HSE06. That is also its band gap.", "The transition across r²SCAN's least direct gap, at Γ, is forbidden or nearly so: its Kane energy 2|p|²/m is under 0.01 eV. The first transition at that point whose mean Kane energy is 1 eV or more lies 2.18 eV higher.", "Direct absorption that is under 1 per μm, but can still matter in a thick piece, begins at the least direct gap of 4.43 eV.", "Some polarisation reaches 1 per μm at 4.62 eV, and at 4.84 eV all of them do, a spread of 0.22 eV. The first polarisation lies at 45° from a and the last along c, 68° apart. In between, the strongest absorption falls back to 1.0 per μm, at 4.72 eV.", "Up to 11 eV, the mean ε₂, smoothed by 0.1 eV, has a peak of 8.2 at 8.5 eV.", "Spin–orbit coupling, which is left out, narrows the least direct gap by 0.15 eV, and may move the onsets by as much."]}, "run_times": {"this_property": ["HSE06 single point with band energies (16 atoms, 3×3×3 k-mesh, bands at 7 k-points): 65 s on 16 vCPUs (AMD EPYC).", "r²SCAN single point with independent-particle optics (16 atoms, 63 k-points, 158 bands, k·p interpolation between the k-points): 2.0 min on 4 vCPUs (Intel Xeon).", "r²SCAN single point with independent-particle optics (16 atoms, 63 k-points, 1 k-point for the optics, 62 empty bands): 51 s on 4 vCPUs (Intel Xeon).", "Together these used 29 vCPU-minutes."]}}